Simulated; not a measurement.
{"formula": "Np3HfZr2N6", "space_group": "C2/m", "property": "plasma frequency and Fermi velocity", "method": {"name": "r²SCAN", "program": "The DFT code and BoltzTraP2 26.3.1", "known_error": "In our tests on 28 metals, its plasma frequencies missed the measured ones by 13% in the median and were mostly too high, most of all in the magnets Fe and FeSn, at 1.7 and 2.6 times the measured."}, "notes": ["BoltzTraP2 interpolated the bands from 554 irreducible k-points. The sums over the Fermi surface are at 300 K, without spin–orbit coupling. The plasma frequency is Drude's, unscreened. All electrons are taken to have one mean free path λ, which isn't calculated. Correlations that make electrons heavier are left out.", "In reality an actinide's 5f bands are much changed by spin–orbit coupling and by correlation, which are left out, so these figures are only a rough guide wherever those bands reach the Fermi level.", "These are the figures of the magnetic order that is given, and can change much with that order.", "The remaining notes are on the crystal's structure and ground state.", "A partly filled 5f shell has several states in r²SCAN, and a calculation can end in one that is up to 0.1 eV per atom above the lowest, with another gap and another ranking of the magnetic orders. In our tests, r²SCAN's volumes for metals with moments on uranium, plutonium or americium ran from 6% too small to 15% too large.", "The ground state's moments on neptunium are the spins alone, without the orbital moments that spin–orbit coupling brings. The real moments on neptunium, and their order, may be quite different, and in many such metals they vanish.", "DFT can miss strong correlation in the 5f bands of neptunium, so the real states at the Fermi level may be quite different.", "r²SCAN can give a metal moments that are too large, or that the real one lacks, and can choose the wrong order."], "values": {"plasma_frequency_eV": 2.26, "rms_fermi_velocity_1e5_m_per_s": 2.49, "resistivity_times_mean_free_path_1e-16_ohm_m2": 25.8, "lowest_plasma_frequency_eV": 2.02, "highest_plasma_frequency_eV": 2.42, "resistivity_times_mean_free_path_along_best_axis_1e-16_ohm_m2": 21.6, "resistivity_times_mean_free_path_along_worst_axis_1e-16_ohm_m2": 36.6}, "structure": {"cell": {"a": 5.764, "b": 9.986, "c": 5.895, "beta": 109}, "sites": [["Np", "2a", 0, 0, 0], ["Np", "4g", 0, 0.3321, 0], ["Hf", "2d", 0, 0.5, 0.5], ["Zr", "4h", 0, 0.1665, 0.5], ["N", "4i", 0.2473, 0, 0.7244], ["N", "8j", 0.2381, 0.3361, 0.7232]], "relaxed_in": "r²SCAN", "starting_structure": "a calculated one from the Alexandria database"}, "ground_state": {"method": "r²SCAN", "program": "dft", "energy_above_hull_meV_per_atom": 0, "magnetic_order": "antiferromagnetic"}, "notes_on_the_results": {"notes": ["The plasma frequency is 2.42 eV at 4° from a, 2.33 along b and 2.02 at 4° from the normal to the ab plane, with a root mean square of 2.26. On their own k-mesh, these sums have 0.42 states per eV and atom at the Fermi level.", "The resistivity times λ is 21.6 × 10⁻¹⁶ Ω m² along a, 23.3 along b and 36.6 normal to the ab plane, with a harmonic mean of 25.8."]}, "run_times": {"this_property": ["r²SCAN single point with band energies, 6 runs (24 atoms, 324 k-points, spin-polarised): from 2.5 min (bands at 78 k-points) to 3.4 min (bands at 320 k-points) on 16 vCPUs (AMD EPYC), summing to 18 min.", "BoltzTraP2, band interpolation and Boltzmann transport, 3 runs (24 atoms, 22 bands): from 4 s (78 irreducible k-points) to 6 s (554 irreducible k-points) on 4 vCPUs (Intel Xeon), summing to 15 s.", "Together these used 4.9 vCPU-hours."]}}